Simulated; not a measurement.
{"formula": "La2MgNi2", "space_group": "Immm", "property": "Bader charges", "method": {"name": "r²SCAN, with Bader's analysis of the density", "program": "our DFT code", "known_error": "In our tests on over 100 crystals, our DFT code's and VASP's mean charges of an element differed by 0.01 e in the median, and by about 0.3 e at most, in perchlorates, where our DFT code's match a calculation with all the electrons."}, "notes": ["A Bader charge is not an oxidation state: in a salt it's usually smaller, and in an alloy it also counts how the atoms share the space.", "Our own script averages the atoms' charges, and gives any maximum of the density on a bond between two like atoms of a non-metal or metalloid to those atoms.", "Electrons between the atoms, as in an electride, count as an atom's unless the density has a maximum there."], "caution": "The crystal's structure or ground state is in some doubt; see the notes after the results.", "structure": {"cell": {"a": 4.466, "b": 5.906, "c": 8.468}, "sites": [["La", "4i", 0, 0, 0.2936], ["Mg", "2b", 0, 0.5, 0.5], ["Ni", "4g", 0, 0.2908, 0]], "relaxed_in": "r²SCAN", "starting_structure": "a calculated one from the Alexandria database"}, "values": {"mean_charges_e": {"La": 1.04, "Mg": 1.05, "Ni": -1.56}, "mean_basin_volumes_Å3": {"La": 25.1, "Mg": 11.0, "Ni": 25.3}}, "ground_state": {"method": "r²SCAN", "program": "our DFT code", "energy_above_hull_meV_per_atom": 52, "magnetic_order": "ferromagnetic", "kind_of_order_is_decided_in_this_method": false}, "notes_on_the_results": {"notes": ["The remaining notes are on the crystal's structure and ground state.", "The crystal lies 52 meV per atom above another structure of this formula, one from the Materials Project in space group P4/mbm.", "The magnetic order is undecided, since the lowest states are too close to rank with confidence. DFT often gives a metal weak moments that the real one lacks, so this one's may not be real."]}, "run_times": {"this_property": ["Our DFT code, r²SCAN single point with Bader charges (5 atoms, 864 k-points, spin-polarised): 2.2 min on 4 vCPUs (Intel Xeon)."]}}